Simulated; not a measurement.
{"formula": "Ba2MgB2S6", "space_group": "R-3m", "property": "relaxed structure and formation energy", "method": {"name": "r²SCAN", "program": "dft", "known_error": "On compounds other than oxides and halides in our tests, it missed measured formation enthalpies by 0.06 eV per atom and volumes by 1.6% on average. Its competing phases and elements may have used any of our builds. Put on one zero, their energies agreed within 0.13 meV per atom in nine of ten, but about one magnetic run in fifty ended in another state."}, "notes": ["A learned potential took the relaxation's first steps, and DFT finished it. No distortion of lower symmetry was looked for, except any that an order of spins or orbitals brings, so the crystal may be unstable against one.", "The hull is built from a list of measured and predicted phases of these elements, in the same method. Most of those were relaxed by a learned potential and then loosely by DFT, which in a few left the potential's cell as it was.", "Our list of phases has no other structure of this formula, so none was compared."], "values": {"formation_energy_eV_per_atom": -1.434, "energy_above_hull_meV_per_atom": 73, "cohesive_energy_eV_per_atom": 4.7, "band_gap_eV": 1.08, "gap_is_direct": true, "least_direct_gap_eV": 1.08, "density_g_per_cm3": 3.43, "volume_Å3_per_atom": 22.57, "magnetic_order": "none", "dimensions_of_bonding": 3, "is_polar": false, "nearest_neighbours_Å": {"B–S": 1.82, "Mg–S": 2.59, "Ba–S": 3.3}, "neighbours": {"Ba": "9 S (6 at 3.30 and 3 at 3.49 Å)", "Mg": "6 S at 2.59 Å [MgS₆ octahedron, angles 82 to 98°]", "B": "3 S at 1.82 Å", "S": "1 B at 1.82 Å, 1 Mg at 2.59 Å and 3 Ba (2 at 3.30 and 1 at 3.49 Å)"}, "shortest_distances_of_other_pairs_Å": {"Ba–B": 3.75}, "lowest_mixture_of_other_formulas": [{"formula": "Ba7B4S13", "space_group": "C2/c", "share_of_atoms": 0.436, "formation_energy_eV_per_atom": -1.745, "structure_is_from": "the Materials Project"}, {"formula": "BaB2S4", "space_group": "Cc", "share_of_atoms": 0.382, "formation_energy_eV_per_atom": -1.154, "structure_is_from": "the Materials Project"}, {"formula": "MgS", "space_group": "Fm-3m", "share_of_atoms": 0.182, "formation_energy_eV_per_atom": -1.677, "structure_is_from": "the Materials Project"}], "energy_above_that_mixture_meV_per_atom": 73}, "structure": {"cell": {"a": 6.543, "c": 20.086}, "sites": [["Ba", "6c", 0, 0, 0.2274], ["Mg", "3a", 0, 0, 0], ["B", "6c", 0, 0, 0.4139], ["S", "18h", 0.1603, 0.8397, 0.5828]], "relaxed_in": "r²SCAN", "before_relaxation": {"source": "a calculated one from the Open Quantum Materials Database", "space_group": "R-3m", "cell": {"a": 6.557, "c": 20.364}, "sites": [["Ba", "6c", 0, 0, 0.2269], ["Mg", "3a", 0, 0, 0], ["B", "6c", 0, 0, 0.4134], ["S", "18h", 0.1603, 0.8397, 0.5831]]}}, "notes_on_the_results": {"notes": ["Through its 9 S, Ba shares faces with 3 Ba and 1 Mg, edges with 3 Mg and 3 B, and corners with 6 Ba and 3 B. Through its 6 S, Mg shares faces with 2 Ba, edges with 6 Ba, and corners with 6 B. Through its 3 S, B shares edges with 3 Ba, and corners with 3 Ba and 3 Mg.", "The formation energy is relative to bcc Ba, hcp Mg, α-rhombohedral B and orthorhombic S₈.", "No moments survive from a start with parallel spins.", "The band gap is direct, at Γ.", "At its size, the gap in r²SCAN is typically 20 to 40% too narrow, by our tests, and can be under half the real one."]}, "run_times": {"relaxation_and_ground_state": ["The learned potential PET-MAD, first guess at the structure, which DFT may not use (11 atoms): 15 s on 4 vCPUs (Intel Xeon).", "r²SCAN single point, 2 runs (11 atoms): 7 s (50 k-points, spin-polarised) and 9 s (196 k-points) on 4 vCPUs (AMD EPYC).", "r²SCAN relaxation (11 atoms, 50 k-points, 6 steps): 9 s on 4 vCPUs (AMD EPYC).", "r²SCAN single point with band energies, 2 runs (11 atoms, 50 k-points): 6 s (bands at 7 k-points) and 9 s (bands at 28 k-points) on 4 vCPUs (AMD EPYC).", "Together these used 3.7 vCPU-minutes."]}}